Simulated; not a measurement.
{"formula": "La", "space_group": "P6_3/mmc", "property": "relaxed structure and ground state", "method": {"name": "BEEF-vdW", "program": "VASP 6.6.1", "in_general": "The crystal is relaxed with density functional theory in VASP, a plane-wave PAW code, using BEEF-vdW, a nonlocal van der Waals functional that was trained on molecules, solids and surfaces, with spin. DFT starts from a learned potential's guess (PET-MAD or PET-OMat) where that lies near the starting structure, and from the starting structure too where the guess goes far. A few collinear magnetic orders are tried wherever a moment survives, and the relaxation keeps the starting symmetry unless such an order lowers it. All this is at 0 K, for perfectly ordered crystals, without zero-point energy, spin–orbit coupling or a Hubbard U. VASP gives the energies, forces and stresses, and our own optimiser moves the atoms and the cell, with the stress corrected for the finite cutoff."}, "notes": ["Formation energy: 0.000 eV per atom, from double hcp La (space group P6_3/mmc)."], "values": {"volume_Å3_per_atom": 37.54, "density_g_per_cm3": 6.14, "formation_energy_eV_per_atom": 0.0, "band_gap_eV": 0.0, "magnetic_order": "none"}, "structure": {"cell": {"a": 3.782, "c": 12.121}, "sites": [["La", "2a", 0, 0, 0], ["La", "2c", "1/3", "2/3", 0.25]], "relaxed_in": "BEEF-vdW", "starting_structure": "a measured one from the Crystallography Open Database", "before_relaxation": {"space_group": "P6_3/mmc", "cell": {"a": 3.77, "c": 12.159}, "sites": [["La", "2a", 0, 0, 0], ["La", "2c", "1/3", "2/3", 0.25]]}}, "measured": ["Measured at an unlisted temperature: a = 3.770 Å and c = 12.159 Å (Wyckoff, Crystal Structures, volume 1, 1963; COD 9008525). The relaxed volume is 0.3% larger."], "notes_on_the_results": {"notes": ["Relaxed La: space group P6_3/mmc, 4 atoms in the primitive cell, 37.54 Å³ per atom, 6.14 g/cm³", "Neighbours: La1 has 12 La (6 at 3.74 and 6 at 3.78 Å) [cuboctahedron]. La2 has 12 La (6 at 3.74 and 6 at 3.78 Å) [anticuboctahedron].", "Magnetism: no moments. No lower state came from starting with parallel spins.", "Band gap (BEEF-vdW): none, so it is a metal. The density of states at the Fermi level, averaged over about 0.1 eV, is 1.83 per eV per atom."]}, "run_times": {"this_calculation": ["VASP, BEEF-vdW single point, 3 runs (4 atoms, light settings): from 21 s (243 k-points) to 47 s (243 k-points, spin-polarised) on 16 vCPUs, summing to 1.7 min.", "The learned potential PET-OMat, finite-difference Hessian to precondition DFT's relaxation, 2 runs (4 atoms): 10 to 13 s each on 4 vCPUs (AMD EPYC).", "VASP, BEEF-vdW relaxation, 2 runs (4 atoms, 4 steps): 1.8 min (192 k-points) and 2.8 min (980 k-points) on 16 vCPUs (Intel Xeon).", "VASP, BEEF-vdW single point with band energies (4 atoms, 484 k-points, bands at 90 k-points): 65 s on 16 vCPUs (Intel Xeon).", "Together these used 2.0 vCPU-hours."]}}